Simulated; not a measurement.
{"material": "amorphous In₃₆Zn₃₆Sn₂₈ oxide", "nominal_atomic_percent": {"In": 14.63, "O": 59.35, "Sn": 11.38, "Zn": 14.63}, "how_its_cells_were_made": "The learned potential PET-MAD-S 1.6 cooled 6 melts of about 96 atoms (starting temperature 3100 to 3900 K) at 75 to 240 K/ps, with its pressure corrected to DFT's, to 45% of their starting temperature, and then to 300 K in a few ps. VASP, in r²SCAN+rVV10 without spin, then relaxed each glass's atoms and volume at 0 K. Springs kept the hot anions from pairing. So fast a quench leaves more disorder than a real glass has, and the composition may really crystallise or unmix.", "cell": "Number 6 of 6. One cell's values scatter about the glass's.", "atoms_in_the_cell": {"In": 14, "O": 57, "Sn": 11, "Zn": 14}, "structure": {"method": "A learned potential's quench, last relaxed in r²SCAN+rVV10 by our DFT code.", "cubic_cell_side_angstrom": 10.771, "positions_angstrom": {"In": [[0.61, 5.84, 1.65], [1.51, 5.92, 8.75], [4.43, 9.59, 5.28], [2.19, 9.0, 7.7], [6.49, 5.31, 4.47], [5.87, 8.88, 2.42], [9.27, 7.85, 7.69], [3.29, 1.89, 8.24], [0.48, 9.36, 2.32], [8.58, 7.16, 2.42], [0.23, 6.95, 4.99], [8.12, 0.48, 0.9], [8.37, 0.18, 8.26], [8.81, 4.93, 10.29]], "O": [[5.23, 5.59, 6.81], [1.53, 5.2, 10.67], [10.07, 5.86, 3.33], [1.62, 7.96, 9.49], [10.07, 0.53, 1.76], [4.09, 2.09, 2.54], [4.64, 6.14, 4.27], [10.71, 0.74, 5.11], [7.55, 4.37, 5.93], [7.84, 1.54, 6.83], [9.92, 4.32, 1.09], [3.46, 7.32, 7.53], [8.37, 3.76, 8.66], [10.09, 5.94, 8.73], [2.43, 9.79, 5.83], [7.19, 5.21, 2.51], [1.4, 2.65, 4.13], [8.94, 2.53, 3.67], [10.18, 8.65, 3.95], [8.55, 9.57, 6.61], [1.68, 2.25, 1.28], [1.12, 10.08, 0.23], [3.57, 10.52, 8.41], [7.56, 6.73, 8.15], [1.95, 1.84, 6.7], [0.34, 8.47, 6.87], [4.08, 8.81, 3.4], [9.05, 9.16, 9.36], [2.26, 7.12, 4.69], [7.14, 7.67, 3.8], [3.19, 4.08, 5.36], [1.94, 7.78, 1.78], [4.14, 1.7, 10.32], [5.31, 2.67, 7.94], [9.28, 6.55, 6.01], [10.18, 7.74, 1.16], [6.3, 10.33, 4.1], [7.51, 9.27, 1.23], [7.69, 6.55, 0.36], [5.78, 8.56, 6.41], [6.79, 0.68, 9.7], [10.21, 3.59, 6.38], [4.1, 0.89, 5.0], [4.12, 9.93, 0.78], [2.37, 5.21, 2.64], [1.83, 0.01, 3.06], [2.97, 4.09, 8.71], [1.45, 2.17, 9.46], [4.27, 4.22, 0.82], [5.9, 3.13, 4.51], [9.35, 1.12, 10.0], [4.94, 7.07, 1.54], [5.83, 8.81, 9.36], [5.22, 6.0, 9.56], [6.51, 1.31, 1.84], [1.45, 5.54, 6.69], [6.83, 3.8, 0.07]], "Sn": [[5.61, 7.28, 7.98], [3.38, 6.95, 2.93], [5.88, 5.53, 0.67], [8.92, 4.97, 7.18], [2.59, 3.51, 10.69], [1.35, 3.6, 5.97], [2.02, 0.77, 4.93], [5.61, 1.41, 3.68], [3.44, 5.99, 5.92], [4.97, 10.58, 9.86], [0.39, 1.2, 0.07]], "Zn": [[7.36, 8.94, 5.25], [5.38, 2.58, 0.91], [6.86, 2.67, 9.18], [4.86, 4.5, 8.42], [3.07, 3.57, 3.35], [6.4, 2.81, 6.34], [10.62, 1.73, 3.23], [10.68, 8.62, 10.27], [10.24, 9.76, 5.57], [2.69, 8.69, 0.24], [9.13, 2.13, 5.53], [7.5, 8.27, 10.26], [3.05, 0.67, 1.7], [8.87, 4.13, 2.74]]}}, "density": {"method": "The volume that VASP's r²SCAN+rVV10 gave after the learned potential's quench.", "known_error": "It was 4% from the measured density (root mean square) in 45 oxide glasses and dense films.", "g_per_cm3": 6.3}, "thermal_conductivity": {"method": "Calculated by the harmonic theory of Allen and Feldman, in r²SCAN+rVV10 without spin, by our plane-wave PAW DFT code. That relaxed the cell's atoms again at its volume, to 0.003 eV/Å, and found its force constants by perturbation theory, at 500 eV and Γ. They were interpolated to 4×4×4 wavevectors, with the long-ranged forces of the Born charges. A mode's diffusivity sums its couplings to the others by the heat flux, and we gave that sum's delta function a Gaussian's standard deviation of 1 meV, which is four spacings of the lower half of the modes. The modes have Bose–Einstein statistics, and the structure is frozen at every temperature. Anharmonicity, the long free paths of sound waves, any electrons' heat and a film's interfaces are left out.", "known_error": "It usually reads low, and it failed its check on films. For about 55 bulk oxide glasses at room temperature, it gave a median 0.8 of the measured value, and 0.65 to 1.1 for eight in ten. About a quarter of those were measured as diffusivities, which we multiplied by our own heat capacities. For 19 oxide and nitride films the median was 0.8 too, but that range was 0.5 to 1.6, and it predicted the changes between one laboratory's films no better than assuming none. In–Zn and In–Ga–Zn oxides read 0.45 to 0.75, and no oxide of Hf or Zr could be checked. Other temperatures are nearly unchecked, and the cold values can be much lower still, as Si₃N₄'s was at 100 K.", "at_300_k_w_per_m_k": 0.759, "along_x_y_and_z_at_300_k_w_per_m_k": [0.776, 0.738, 0.763], "by_temperature_w_per_m_k": {"100 K": 0.443, "150 K": 0.572, "200 K": 0.659, "250 K": 0.718, "300 K": 0.759, "400 K": 0.809, "500 K": 0.836, "600 K": 0.852}}, "dielectric_response": {"method": "Perturbation theory in r²SCAN+rVV10 by our DFT code, on a shifted 2×2×2 mesh, with the ions' part from the harmonic modes at Γ. One soft mode can dominate that part in a cell.", "known_error": "These weren't themselves checked against measurements. In 356 oxide cells both constants were a median 2% above those of a method in VASP, whose static constant erred by about 25% against measured oxides. That one was 1.6 to 1.8 times too high for five of nine films with much La or Zr, and only 0.4 to 0.6 of the four highest measured constants, those of Nb₂O₅, SrTa₂O₆, LaLuO₃ and a bismuth borate.", "electronic_dielectric_constant": 4.34, "static_dielectric_constant": 16.4, "mean_born_charges_e": {"In": 3.24, "O": -2.08, "Sn": 3.94, "Zn": 2.15}}, "notes_on_the_results": {"remarks": ["2 of the 6 melts showed Bragg peaks at first, and ended amorphous only when cooled again, faster."]}, "run_times": ["r²SCAN+rVV10 relaxation, perturbation theory with a field and Allen–Feldman sums in our DFT code (96 atoms): 614 s on 16 vCPUs (AMD EPYC)."]}